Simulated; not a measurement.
{"formula": "ScRh3C", "space_group": "Pm-3m", "property": "core-level shift in X-ray photoemission", "of": {"line": "Sc 2p", "reference": "scandium, in space group 194"}, "method": {"name": "r²SCAN without spin–orbit coupling, with a core electron lifted to the Fermi level on one atom in a supercell of 40 atoms, and the valence electrons relaxed (ΔSCF). Our own script subtracts the reference crystal's result", "program": "VASP 6.6.1", "known_error": "In our tests on 43 lines of metals it missed the measured shifts by 0.3 eV on average, and Pd's and Pt's in intermetallics were about 0.6 too high."}, "notes": ["A positive shift is a higher binding energy than the reference's. The initial-state part is from the level's depth in the ground state, and the screening part is positive where the hole is screened less well than in the reference. Satellites, vibrations and surfaces are left out.", "The level's depth is from the crystal's own cell, and the screening part from two runs of the supercell with the same settings, with the hole and without. There the hole's atom is a species of its own, and the others may have softer PAW files.", "The reference was calculated at its measured structure."], "values": {"binding_energy_from_the_fermi_level_eV": 399.72, "binding_energy_shift_eV": 1.42, "initial_state_part_eV": 0.67, "screening_part_eV": 0.75, "counted_from": "the Fermi level", "reference_counted_from": "the Fermi level"}, "structure": {"cell": {"a": 4.069}, "sites": [["Sc", "1a", 0, 0, 0], ["Rh", "3c", 0, 0.5, 0.5], ["C", "1b", 0.5, 0.5, 0.5]], "relaxed_in": "r²SCAN", "starting_structure": "a calculated one from the Materials Project"}, "ground_state": {"method": "r²SCAN", "program": "our DFT code", "energy_above_hull_meV_per_atom": 75, "magnetic_order": "none"}, "run_times": {"this_property": ["VASP, r²SCAN ground state with its core levels, 2 runs: 26 s (2 atoms, 5,200 k-points) and 29 s (5 atoms, 1,372 k-points) on 16 vCPUs (AMD EPYC).", "VASP, r²SCAN ΔSCF core-level binding energy from a ground state and a core-hole run, 2 runs: 7.7 min (40 atoms, 54 k-points) and 11 min (36 atoms, 48 k-points) on 16 vCPUs (Intel Xeon).", "Together these used 5.2 vCPU-hours.", "Its runs, timed or not, include those on its reference."]}}